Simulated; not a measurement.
{"formula": "C20H36Sn2", "space_group": "P-1", "property": "effective masses", "method": {"name": "r²SCAN+rVV10 without spin–orbit coupling or phonons, as the bare bands' conductivity masses, averaged over each edge's carriers at 300 K", "program": "The DFT code and BoltzTraP2 26.3.1"}, "notes": ["A carrier's mass is the harmonic mean over directions.", "The distance to the next band is the least at one k-point, among the states within 0.1 eV of the edge.", "Coordinates of k are in the reciprocal axes of the conventional cell.", "The remaining notes are on the crystal's structure and ground state.", "In a crystal of molecules, the gap in r²SCAN+rVV10 was typically 35 to 45% narrower than by G₀W₀ in our tests."], "caution": "Some of these results are doubtful; see the notes after them.", "structure": {"cell": {"a": 7.002, "b": 8.232, "c": 9.615, "alpha": 78.29, "beta": 77.74, "gamma": 69.81}, "sites": [["Sn", "2i", 0.0302, 0.2458, 0.2989], ["C", "2i", 0.0221, 0.0666, 0.1684], ["C", "2i", 0.034, 0.4651, 0.9359], ["C", "2i", 0.1305, 0.4602, 0.1543], ["C", "2i", 0.176, 0.5704, 0.244], ["C", "2i", 0.2469, 0.1226, 0.449], ["C", "2i", 0.2433, 0.3508, 0.9328], ["C", "2i", 0.2667, 0.6461, 0.5767], ["C", "2i", 0.3053, 0.3517, 0.0595], ["C", "2i", 0.3672, 0.2437, 0.8166], ["C", "2i", 0.4852, 0.736, 0.8995], ["H", "2i", 0.0191, 0.1321, 0.0579], ["H", "2i", 0.0418, 0.6293, 0.3206], ["H", "2i", 0.1138, 0.9756, 0.7951], ["H", "2i", 0.1596, 0.9526, 0.1722], ["H", "2i", 0.1692, 0.0669, 0.5483], ["H", "2i", 0.2247, 0.6764, 0.1746], ["H", "2i", 0.3052, 0.2181, 0.475], ["H", "2i", 0.2822, 0.5197, 0.5493], ["H", "2i", 0.3002, 0.493, 0.3052], ["H", "2i", 0.2695, 0.2001, 0.7675], ["H", "2i", 0.2844, 0.7352, 0.4776], ["H", "2i", 0.3875, 0.6296, 0.6384], ["H", "2i", 0.3773, 0.0185, 0.4053], ["H", "2i", 0.4473, 0.3165, 0.7299], ["H", "2i", 0.3918, 0.8372, 0.9659], ["H", "2i", 0.4004, 0.6423, 0.9121], ["H", "2i", 0.4839, 0.1269, 0.8584], ["H", "2i", 0.5096, 0.2019, 0.2127]], "relaxed_in": "r²SCAN+rVV10", "starting_structure": "a measured one from the Crystallography Open Database"}, "values": {"electron_mass_mₑ": 0.82, "electron_masses_by_direction_mₑ": {"at 9° from [1−11]": 0.56, "at 26° from [1−1−1]": 0.96, "at 6° from [110]": 1.2}, "electron_density_of_states_mass_mₑ": 0.82, "effective_density_of_conduction_states_at_300_K_per_cm3": 1.9e+19, "conduction_bottom_at": "Γ", "distance_to_the_next_conduction_band_eV": 0.84, "hole_mass_mₑ": 4.9, "hole_masses_by_direction_mₑ": {"at 7° from a": 2.1, "at 6° from c": 9.6, "normal to the ac plane": 42}, "hole_density_of_states_mass_mₑ": 5.0, "effective_density_of_valence_states_at_300_K_per_cm3": 2.8e+20, "valence_top_at": "zone-boundary point k = (0.5, 0.5, 0.5)", "distance_to_the_next_valence_band_eV": 1.01}, "ground_state": {"method": "r²SCAN+rVV10", "program": "dft", "energy_above_hull_meV_per_atom": 126, "magnetic_order": "none"}, "notes_on_the_results": {"notes": ["The remaining notes are on the crystal's structure and ground state.", "Its volume ends 7% smaller than in the measured structure from which it began. The calculation leaves out thermal and zero-point expansion."], "on_the_method": {"known_error": "We have no test on crystals of molecules or on bands as narrow as its holes', whose masses depend strongly on the functional, and whose real carriers often hop as small polarons."}}, "run_times": {"this_property": ["r²SCAN+rVV10 single point with band energies, 5 runs (58 atoms, 18 k-points): from 17 s (bands at 254 k-points) to 26 s (bands at 320 k-points) on 16 vCPUs, summing to 1.8 min.", "BoltzTraP2, band interpolation and Boltzmann transport (58 atoms, 2 bands, 580 irreducible k-points): 6 s on 4 vCPUs (AMD EPYC).", "Together these used 30 vCPU-minutes."]}}